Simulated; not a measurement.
{"formula": "LuPd5P", "space_group": "P4/mmm", "property": "band gap", "method": {"name": "HSE06, without phonons or spin–orbit coupling", "program": "dft", "known_error": "In our tests HSE06 closed several narrow gaps, of up to 0.3 eV, and an optical one of 0.75 eV. A zero can also be false where the real crystal has a lower symmetry."}, "structure": {"cell": {"a": 3.988, "c": 6.991}, "sites": [["Lu", "1a", 0, 0, 0], ["Pd", "1c", 0.5, 0.5, 0], ["Pd", "4i", 0, 0.5, 0.299], ["P", "1d", 0.5, 0.5, 0.5]], "relaxed_in": "r²SCAN", "starting_structure": "a calculated one from the Alexandria database"}, "values": {"band_gap_eV": 0.0}, "ground_state": {"method": "r²SCAN", "program": "dft", "energy_above_hull_meV_per_atom": 0, "band_gap_eV": 0.0, "magnetic_order": "none"}, "run_times": {"this_property": ["HSE06 single point with band energies (7 atoms, 128 k-points, bands at 5 k-points): 15 s on 16 vCPUs (Intel Xeon)."]}}